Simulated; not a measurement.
{"series": "TaF* → Ta* + F* on TaSi₂(10-12)", "what_changes": "the layer that covers the face", "about": "These values are gathered from the members' own records, and the series may have further members that aren't given here. A pair of members is compared in the methods that have both. The methods disagree on it if two put it in opposite orders, each by more than any stated margin, and it's otherwise too close to tell if one is within that margin. Signs are counted likewise. A percentage is null where the mean size is within the margin. Agreement between methods doesn't show that they're right.", "quantities": [{"quantity": "the top above the reactants, in eV", "methods_and_checks": ["Plane-wave PAW DFT. rev-vdW-DF2 made the structures and vibrations, from starts that learned potentials proposed, and r²SCAN+rVV10, optB88-vdW and RPBE are single points on those structures. optB88-vdW is close kin to rev-vdW-DF2, so their agreement shows little. RPBE has no dispersion, so it binds large fragments too weakly, to the slab and to each other. A star marks what is adsorbed. Energies are electronic, with no zero-point energy unless they say so. PET-MAD ran with D3 dispersion. A covered cell keeps its whole layer, and no barrier to getting through that is counted. Against 15 barriers of small molecules on Ru, Rh, Ir and NiAl, derived from measurements (three are those of functionals that match molecular beams, one of them RPBE), the mean absolute error was 0.41 eV (46% of the mean size) in rev-vdW-DF2, 0.50 (55%) in r²SCAN+rVV10, 0.35 (39%) in optB88-vdW and 0.16 (18%) in RPBE. On average rev-vdW-DF2 put the 7 from the gas 0.56 eV (77%) too low, the 5 splittings on the surface 0.29 eV (31%) too low and the 3 recombinations 0.28 eV (22%) too high. In rev-vdW-DF2, 29 differences between them of over 0.2 eV (0.87 on average) were 58% off, and 86% had the right sign. So rev-vdW-DF2 missed our pass mark (0.2 eV and 25%, with differences under 50% off and 85% right in sign). RPBE met it. Trends between faces are barely tested. No measured case had a halogen, a precursor or a large ligand, or was on Mo or a silicide. That check is of clean faces. Among spectators only two values were checked, water's binding among O on Ru and CO's barrier to burning among O on Rh (with 0.44 of a layer, against the measured 0.5), and the mean absolute error was 0.18 eV (20% of the mean size) in rev-vdW-DF2, 0.33 (37%) in r²SCAN+rVV10, 0.18 (21%) in optB88-vdW and 0.27 (30%) in RPBE. These are too few for a pass."], "members": [{"member": "none", "rev-vdW-DF2": 1.24, "r²SCAN+rVV10": 1.33, "RPBE": 1.32}, {"member": "SiCl*, 4 in the cell, or 2.6 a nm²", "rev-vdW-DF2": 1.6, "r²SCAN+rVV10": 1.71, "optB88-vdW": 1.59, "RPBE": 1.69}, {"member": "Cl*, 6 in the cell, or 3.9 a nm²", "note": "Its own record lists doubts.", "rev-vdW-DF2": 1.32, "r²SCAN+rVV10": 1.34, "optB88-vdW": 1.34, "RPBE": 1.27}, {"member": "Si*, 24 in the cell, or 15.7 a nm²", "note": "Its own record lists doubts. ", "r²SCAN+rVV10": 1.38, "optB88-vdW": 1.18, "RPBE": 1.27}]}]}